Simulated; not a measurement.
{"formula": "Tl2PrNdS4", "space_group": "P2/m", "property": "band gap", "method": {"name": "HSE06, without phonons or spin–orbit coupling, but for the values that name the coupling", "program": "our DFT code", "known_error": "In our tests on six semiconductors with 4f electrons in the core, HSE06's gap was narrower than the measured one, mostly an edge of absorption, by 0.35 eV on average and by up to 0.6."}, "notes": ["Real 4f levels can lie within the gap, and absorb light below it.", "Coordinates of k are in the reciprocal axes of the conventional cell.", "The remaining notes are on the crystal's structure and ground state.", "Pr and Nd are calculated as trivalent, with their 4f electrons held in the core, so those moments and levels are left out. Their PAW files are pslibrary's, regenerated with an added f projector that was set by agreement with VASP.", "The ground state's values with spin–orbit coupling are our DFT code's without it, plus the changes that VASP finds in r²SCAN, since our DFT code can't add it with our PAW files that hold 4f electrons in the core."], "values": {"band_gap_eV": 2.13, "gap_type": "indirect", "valence_top_at": "zone-boundary point k = (0, 0, 0.5)", "conduction_bottom_at": "zone-boundary point k = (0.5, 0.5, −0.5)", "least_direct_gap_eV": 2.24, "least_direct_gap_at": "zone-boundary point k = (0, 0, 0.5)", "band_gap_with_spin_orbit_eV": 2.12, "least_direct_gap_with_spin_orbit_eV": 2.23}, "structure": {"cell": {"a": 7.212, "b": 4.164, "c": 7.804, "beta": 107.94}, "sites": [["Tl", "1a", 0, 0, 0], ["Tl", "1e", 0.5, 0.5, 0], ["Pr", "1f", 0, 0.5, 0.5], ["Nd", "1g", 0.5, 0, 0.5], ["S", "2m", 0.2382, 0, 0.7088], ["S", "2n", 0.2659, 0.5, 0.2921]], "relaxed_in": "r²SCAN+rVV10", "starting_structure": "a calculated one from the Alexandria database"}, "ground_state": {"method": "r²SCAN+rVV10", "program": "our DFT code", "energy_above_hull_meV_per_atom": 0, "band_gap_eV": 1.71, "band_gap_with_spin_orbit_eV": 1.7, "magnetic_order_without_4f_moments": "none"}, "notes_on_the_results": {"notes": ["The gap with spin–orbit coupling is HSE06's, less the 0.01 eV that the coupling takes from the gap in VASP's r²SCAN on this structure. That is only an estimate. The least direct gap with it is estimated in the same way. The coupling can't be added in our DFT code, since our PAW files with 4f electrons in the core are only scalar-relativistic."]}, "run_times": {"this_property": ["Our DFT code, HSE06 single point with band energies (8 atoms, 48 k-points, bands at 4 k-points): 2.2 min on 16 vCPUs (Intel Xeon)."]}}